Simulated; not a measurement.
{"formula": "Am2O(PO4)2", "space_group": "Cmce", "property": "Bader charges", "method": {"name": "r²SCAN, with Bader's analysis of the density", "program": "our DFT code", "known_error": "In our tests on over 100 crystals, our DFT code's and VASP's mean charges of an element differed by 0.01 e in the median, and by about 0.3 e at most, in perchlorates, where our DFT code's match a calculation with all the electrons."}, "notes": ["Sites are numbered by element in the order of the structure's list, and are given only where an element's atoms differ by 0.05 e or more.", "A Bader charge is not an oxidation state: in a salt it's usually smaller, and in an alloy it also counts how the atoms share the space.", "Our own script averages the atoms' charges, and gives any maximum of the density on a bond between two like atoms of a non-metal or metalloid to those atoms.", "The values leave out spin–orbit coupling.", "The remaining notes are on the crystal's structure and ground state.", "Nearly all the compounds of Am from which the hull is built are copies of like elements' compounds, so a missing competing phase is likelier than usual.", "A partly filled 5f shell has several states in r²SCAN, and a calculation can end in one that is up to 0.1 eV per atom above the lowest, with another gap and another ranking of the magnetic orders. In our tests against measurement, r²SCAN bound trivalent americium too weakly, by about 0.8 eV for each Am atom, and tetravalent by 0.4. So it can make americium divalent where it really isn't.", "r²SCAN puts the filled 5f levels of americium too high and the empty ones too low, so the real gap may be much wider than r²SCAN's, as it was by 1.5 to 2 eV in our tests of three dioxides.", "r²SCAN can choose the wrong magnetic order, or give one to a crystal that really has none."], "caution": "The crystal's structure or ground state is in some doubt; see the notes after the results.", "structure": {"cell": {"a": 7.003, "b": 8.965, "c": 12.541}, "sites": [["Am", "8f", 0, 0.2067, 0.0689], ["P", "8f", 0, 0.1059, 0.3578], ["O", "4a", 0, 0, 0], ["O", "8f", 0, 0.0623, 0.6271], ["O", "8f", 0, 0.1423, 0.2397], ["O", "16g", 0.1704, 0.1802, 0.417]], "relaxed_in": "r²SCAN", "starting_structure": "a guess, made by putting other elements into another crystal's structure, with its cell estimated from like compounds, by learned potentials and a fit to DFT's volumes"}, "values": {"mean_charges_e": {"Am": 2.55, "P": 3.89, "O": -1.43}, "charges_of_unlike_sites_e": {"O1": -1.05, "O2": -1.48, "O3": -1.48, "O4": -1.48}, "mean_basin_volumes_Å3": {"Am": 15.7, "P": 2.8, "O": 16.6}}, "ground_state": {"method": "r²SCAN", "program": "our DFT code", "energy_above_hull_meV_per_atom": 47, "magnetic_order": "antiferromagnetic"}, "notes_on_the_results": {"notes": ["The basins leave out 5% of the cell, where the density is under 0.001 electrons per bohr³.", "The remaining notes are on the crystal's structure and ground state.", "The ground state's moments on americium are the spins alone, without the orbital moments that spin–orbit coupling brings. The real moments on americium, and their order, may be quite different, or they may vanish."]}, "run_times": {"this_property": ["Our DFT code, r²SCAN single point with Bader charges (26 atoms, 96 k-points, spin-polarised): 2.0 min on 16 vCPUs (Intel Xeon)."]}}